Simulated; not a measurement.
{"series": "added F (2/3 for each (1×1) cell), on bare (110) faces of the class: compound semiconductor", "what_changes": "the material, and with it the slab's cell and thickness", "about": "These values are gathered from the members' own records, and the series may have further members that aren't given here. A pair of members is compared in the methods that have both. The methods disagree on it if two put it in opposite orders, each by more than any stated margin, and it's otherwise too close to tell if one is within that margin. Signs are counted likewise. A percentage is null where the mean size is within the margin. Agreement between methods doesn't show that they're right.", "quantities": [{"quantity": "the mean energy of 1/2 F₂(g) → F(surface), in eV", "methods_and_checks": ["r²SCAN+rVV10, on the lowest structures that a search on learned potentials and DFT's relaxations found. A mean or a change counts from the starting surface. RPBE, rev-vdW-DF2 and HSE06 are single points on the r²SCAN+rVV10 structures and lattice, and of those only rev-vdW-DF2 has dispersion. The cell keeps the untreated lattice, so a modified layer can be strained. Energies have no zero-point, thermal or spin–orbit terms, and none is a barrier. Against measurements, r²SCAN+rVV10 overbound atoms on metals by a mean 12% of their bonds (28% for halogens), where RPBE erred by 5%, and its shifts of levels were off by 38%. Both missed our marks. No binding energy was checked on a semiconductor."], "members": [{"member": "bare GaAs(110), at 3.0 per nm²", "note": "Back bonds broken in the cell: 4. Added atoms that lie beneath a neighbour: 0. Atoms other than H, N, O, S and halogens that lie over 1.2 Å from the starting places that they best match: 1 As (up to 2.9 Å) and 1 Ga (up to 3.4 Å; 1 lifted by over 1.5 Å, and at most 1.6). New bonds among the surface's own atoms: 2 As–As and 1 As–Ga.", "r²SCAN+rVV10": -3.64, "RPBE": -3.23, "rev-vdW-DF2": -3.44, "HSE06": -3.48}, {"member": "bare InP(110), at 2.7 per nm²", "note": "Back bonds broken in the cell: 4. Added atoms that lie beneath a neighbour: 1. Atoms other than H, N, O, S and halogens that lie over 1.2 Å from the starting places that they best match: 1 In (up to 3.4 Å; 1 lifted by over 1.5 Å, and at most 1.6) and 1 P (up to 3.1 Å). New bonds among the surface's own atoms: 2 P–P and 1 In–P.", "r²SCAN+rVV10": -3.48, "RPBE": -3.11, "rev-vdW-DF2": -3.29, "HSE06": -3.31}], "agreement": {"margin": 0.03, "all methods": {"on_each_member's_sign": {"agree": 2, "disagree": 0}, "on_each_pair's_order": {"agree": 1, "disagree": 0}}, "RPBE against r²SCAN+rVV10": {"on_each_member's_sign": {"agree": 2, "disagree": 0}, "on_each_pair's_order": {"agree": 1, "disagree": 0}, "mean_difference": 0.39, "mean_absolute_difference_as_percent_of_the_mean_size": 11.0, "mean_absolute_difference_in_changes_between_members_as_percent_of_their_mean_size": 25.0}, "rev-vdW-DF2 against r²SCAN+rVV10": {"on_each_member's_sign": {"agree": 2, "disagree": 0}, "on_each_pair's_order": {"agree": 1, "disagree": 0}, "mean_difference": 0.195, "mean_absolute_difference_as_percent_of_the_mean_size": 5.5, "mean_absolute_difference_in_changes_between_members_as_percent_of_their_mean_size": 6.3}, "HSE06 against r²SCAN+rVV10": {"on_each_member's_sign": {"agree": 2, "disagree": 0}, "on_each_pair's_order": {"agree": 1, "disagree": 0}, "mean_difference": 0.165, "mean_absolute_difference_as_percent_of_the_mean_size": 4.6, "mean_absolute_difference_in_changes_between_members_as_percent_of_their_mean_size": 6.2}}}, {"quantity": "the rise of the vacuum level over the slab's inside, in eV", "methods_and_checks": ["r²SCAN+rVV10, on the lowest structures that a search on learned potentials and DFT's relaxations found. A mean or a change counts from the starting surface. RPBE, rev-vdW-DF2 and HSE06 are single points on the r²SCAN+rVV10 structures and lattice, and of those only rev-vdW-DF2 has dispersion. The cell keeps the untreated lattice, so a modified layer can be strained. Energies have no zero-point, thermal or spin–orbit terms, and none is a barrier. Against measurements, r²SCAN+rVV10 overbound atoms on metals by a mean 12% of their bonds (28% for halogens), where RPBE erred by 5%, and its shifts of levels were off by 38%. Both missed our marks. No binding energy was checked on a semiconductor. A rebuilt layer's shift of levels depends on the structure that its search ended in, which all the methods share. In 76 such layers a second search moved it by a mean 22% (0.24 eV) in r²SCAN+rVV10, and by up to 2 eV, with a change of sign. It moved 78 plain overlayers' shifts by a mean 4%, and seven of those by 0.05 to 0.5 eV."], "members": [{"member": "bare GaAs(110), at 3.0 per nm²", "r²SCAN+rVV10": 0.92, "RPBE": 0.9, "rev-vdW-DF2": 0.91, "HSE06": 0.96}, {"member": "bare InP(110), at 2.7 per nm²", "r²SCAN+rVV10": 1.05, "RPBE": 1.03, "rev-vdW-DF2": 1.04, "HSE06": 1.11}], "agreement": {"margin": 0.03, "all methods": {"on_each_member's_sign": {"agree": 2, "disagree": 0}, "on_each_pair's_order": {"agree": 1, "disagree": 0}}, "RPBE against r²SCAN+rVV10": {"on_each_member's_sign": {"agree": 2, "disagree": 0}, "on_each_pair's_order": {"agree": 1, "disagree": 0}, "mean_difference": -0.02, "mean_absolute_difference_as_percent_of_the_mean_size": 2.0, "mean_absolute_difference_in_changes_between_members_as_percent_of_their_mean_size": 0.0}, "rev-vdW-DF2 against r²SCAN+rVV10": {"on_each_member's_sign": {"agree": 2, "disagree": 0}, "on_each_pair's_order": {"agree": 1, "disagree": 0}, "mean_difference": -0.01, "mean_absolute_difference_as_percent_of_the_mean_size": 1.0, "mean_absolute_difference_in_changes_between_members_as_percent_of_their_mean_size": 0.0}, "HSE06 against r²SCAN+rVV10": {"on_each_member's_sign": {"agree": 2, "disagree": 0}, "on_each_pair's_order": {"agree": 1, "disagree": 0}, "mean_difference": 0.05, "mean_absolute_difference_as_percent_of_the_mean_size": 5.1, "mean_absolute_difference_in_changes_between_members_as_percent_of_their_mean_size": 15.4}}}]}